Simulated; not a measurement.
{"formula": "LiZnBr3", "space_group": "P2_1/m", "property": "effective masses", "method": {"name": "r²SCAN+rVV10 without spin–orbit coupling or phonons, as the bare bands' conductivity masses, averaged over each edge's carriers at 300 K", "program": "The DFT code and BoltzTraP2 26.3.1", "known_error": "In our tests against HSE06 with spin–orbit coupling, r²SCAN's mean masses were 8% off for the electrons of 12 semiconductors and 13% off for the holes of nine, which were mostly too light."}, "notes": ["The layers lie in the ab plane.", "A carrier's mass is the harmonic mean over directions.", "The distance to the next band is the least at one k-point, among the states within 0.1 eV of the edge.", "The remaining notes are on the crystal's structure and ground state.", "The gap of a halide in r²SCAN+rVV10 is typically 25 to 35% too narrow, by our tests."], "values": {"electron_mass_mₑ": 0.39, "electron_masses_by_direction_mₑ": {"along b": 0.33, "along a": 0.38, "normal to the ab plane": 0.49}, "electron_mass_within_layers_mₑ": 0.36, "electron_density_of_states_mass_mₑ": 0.39, "effective_density_of_conduction_states_at_300_K_per_cm3": 6e+18, "conduction_bottom_at": "Γ", "distance_to_the_next_conduction_band_eV": 0.48, "hole_mass_mₑ": 2.1, "hole_masses_by_direction_mₑ": {"at 2° from [10−1]": 0.94, "at 11° from [101]": 4.9, "along b": 5.4}, "hole_mass_within_layers_mₑ": 2.4, "hole_density_of_states_mass_mₑ": 4.2, "effective_density_of_valence_states_at_300_K_per_cm3": 2.1e+20, "valence_top_at": "Γ", "distance_to_the_next_valence_band_eV": 0.01}, "structure": {"cell": {"a": 7.492, "b": 3.859, "c": 9.375, "beta": 100.45}, "sites": [["Li", "2e", 0.1792, 0.25, 0.1355], ["Zn", "2e", 0.301, 0.25, 0.6964], ["Br", "2e", 0.0708, 0.25, 0.8475], ["Br", "2e", 0.5911, 0.25, 0.8482], ["Br", "2e", 0.7449, 0.25, 0.4639]], "relaxed_in": "r²SCAN+rVV10", "starting_structure": "a calculated one from the Alexandria database"}, "ground_state": {"method": "r²SCAN+rVV10", "program": "dft", "energy_above_hull_meV_per_atom": 29, "magnetic_order": "none"}, "run_times": {"this_property": ["r²SCAN+rVV10 single point with band energies, 6 runs (10 atoms, 36 k-points): from 5 s (bands at 104 k-points) to 24 s (bands at 320 k-points) on 16 vCPUs, summing to 75 s.", "r²SCAN+rVV10 single point with band energies (10 atoms, 36 k-points, bands at 1 k-point): 10 s on 4 vCPUs (Intel Xeon).", "BoltzTraP2, band interpolation and Boltzmann transport (10 atoms, 7 bands, 689 irreducible k-points): 33 s on 4 vCPUs (AMD EPYC).", "Together these used 23 vCPU-minutes."]}}